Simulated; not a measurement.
{"material": "amorphous SiO₂/largely crystalline HfO₂ with an oxide layer of 50% La and 50% Th", "family": "dipole layers between amorphous silica and largely crystalline hafnia", "design": {"dopant": "Th", "codopant": "La", "share": 50}, "added_cations_1e14_per_cm2": {"La": 3.63, "Th": 3.63}, "method": "Learned potentials made this structure. NEP89 quenched the two films, and PET-MAD relaxed them, and then, with every mass set to 25 u, melted the middle of the stack at 5000 K, held it at 3200 K for 4.5 ps, cooled it to 1400 K in 9 ps and then to 100 K, and relaxed it. r²SCAN at 500 eV (PAW, Γ point, dipole correction) then relaxed it for up to 12 steps, towards 0.12 eV/Å. Atoms tagged 0 stayed where the potentials put them, and those tagged 2 moved as one body. The undoped stacks' and crystalline oxides' values were calculated beforehand in the DFT code, with the same PAW files. A threshold shift is the vacuum step of a blank, which is the same stack with a layer of HfO₂, less this stack's.", "check_against_measurements": "This method missed its check: for six elements, differences between mean shifts were 0.32 V off, where 0.25 was allowed and predicting no change gives 0.44. That supports a large change's direction, and not its size. The other quantities are unchecked. No measured shift was compared for Th.", "limits": "There is no silicon channel, gate metal or fixed charge, and the layer was put at the interface by hand. The potentials have no explicit long-range electrostatics. PET-MAD's energies favour large dipoles more than r²SCAN's do, so it probably exaggerates differences between layers. The slab's free faces can set its gap. The melt's height is fixed by an assumed volume for each oxide, which the added thickness mostly repeats.", "note": "This is one small glass. Its step scatters from glass to glass by 0.6 to 1.2 V, depending on the layer, so only the mean of many is a prediction. A state's shares are as the DFT code divides it among the atoms, and another division would give other shares.", "zero_of_the_shifts": "The blank only adds HfO₂ to HfO₂, which should shift nothing, yet its vacuum step lies 0.26 ± 0.05 V from that of the stack with no layer, for an unknown cause. So the zero of these shifts is unsure by about that much, and those from the blank were mostly more negative than the measured ones.", "threshold_shift_of_all_cells_V": {"mean": -0.472, "standard_error": 0.069, "cells": 128, "mean_from_the_stack_with_no_layer": -0.207}, "r2SCAN": {"vacuum_step_hafnia_less_silica_eV": -1.168, "slab_gap_eV": 4.244, "highest_filled_state_shares": {"O": 0.92, "Si": 0.02, "Hf": 0.01, "Th": 0.04, "La": 0.02}, "lowest_empty_state_shares": {"O": 0.33, "Si": 0.02, "Hf": 0.03, "Th": 0.6, "La": 0.03}, "threshold_shift_V": -0.609, "largest_force_left_eV_per_angstrom": 0.486, "dopants": {"La": {"effective_coordination_number": 5.43, "oxygen_bond_angstrom": 2.415, "share_of_its_oxygens_on_Si": 0.6, "share_of_its_oxygens_on_Hf": 0.4}, "Th": {"effective_coordination_number": 5.63, "oxygen_bond_angstrom": 2.368, "share_of_its_oxygens_on_Si": 0.4, "share_of_its_oxygens_on_Hf": 0.6}}, "Si_O_Si_bridges": 41, "oxygens_on_one_Si": 14, "O_O_bonds": 0}, "structure_from_the_learned_potentials": {"cell_angstrom": [10.5, 10.5, 30.0], "elements": "O O Si O Si Si Si O O O O Si O O O O O O O Si O Si O Si O Si Si O O Si O Si O O O O O Si O O Si O Si Si O O Si O O O O Si Si O O O Si O Si O O O O O O O O Si O Si Si O O O O O Hf O O Hf Hf Hf O O Hf O O O O O Hf O O Hf Hf Hf Hf O O O O O Hf O Hf O O O Hf O O O O O O O Hf Hf Hf Hf Hf O Hf Hf O O O O O O Hf O O Hf O O O Hf O O Hf O O O O Th O La O O O Th O O La Th La O O Th O O O La O O", "tags": "1010111001001001011010101001001001000011101110100000010011100111011000101121211111112112222112121211112112212112222211111121211111112111122111111111111111111111111111", "positions_angstrom": [[3.494, 1.323, 10.031], [4.858, 1.587, 7.644], [4.974, 6.894, 9.552], [4.294, 5.002, 6.723], [0.301, 3.3, 12.064], [0.389, 9.936, 12.134], [0.094, 6.96, 11.5], [9.667, 4.363, 6.127], [8.791, 8.791, 8.27], [1.884, 2.835, 18.107], [9.619, 6.216, 7.79], [8.195, 3.984, 6.748], [0.816, 4.417, 13.114], [8.882, 0.385, 5.176], [7.023, 5.058, 6.392], [9.986, 3.678, 10.657], [2.601, 3.229, 5.911], [3.353, 7.877, 13.606], [7.836, 2.27, 10.72], [2.325, 1.642, 6.012], [9.427, 6.087, 12.36], [7.65, 1.052, 6.022], [0.167, 8.378, 12.284], [9.894, 7.629, 8.527], [4.48, 6.082, 10.813], [5.708, 5.776, 6.98], [1.197, 8.036, 6.251], [6.976, 5.738, 13.184], [0.794, 8.129, 7.848], [0.125, 5.529, 6.697], [5.612, 8.329, 10.089], [8.999, 10.402, 8.276], [2.305, 1.253, 7.615], [3.379, 0.811, 12.544], [0.942, 1.291, 5.269], [7.701, 0.554, 7.574], [5.988, 5.991, 8.567], [3.509, 1.893, 8.522], [7.099, 10.292, 10.877], [7.614, 7.598, 11.457], [2.453, 1.114, 11.279], [0.524, 9.231, 5.398], [6.515, 8.779, 11.323], [3.144, 7.592, 15.16], [2.643, 2.701, 15.256], [8.339, 3.732, 8.345], [6.04, 4.52, 13.902], [3.242, 3.494, 8.531], [4.696, 9.592, 7.088], [5.389, 7.23, 6.318], [7.774, 2.646, 5.969], [4.857, 0.524, 6.387], [4.173, 8.086, 6.996], [7.708, 4.946, 10.682], [3.883, 7.493, 8.489], [3.593, 0.827, 5.403], [8.482, 3.68, 10.007], [2.424, 6.126, 15.248], [7.859, 6.058, 11.856], [1.544, 5.079, 7.357], [6.196, 0.616, 5.488], [1.564, 2.446, 11.523], [0.832, 0.094, 13.514], [9.92, 7.331, 10.084], [0.556, 6.672, 5.63], [9.397, 0.509, 9.681], [1.486, 6.286, 11.326], [10.387, 0.167, 5.756], [2.803, 8.039, 6.135], [2.924, 4.26, 7.126], [8.409, 0.743, 10.9], [10.269, 0.291, 7.366], [5.249, 2.89, 21.285], [8.647, 1.131, 22.007], [6.25, 4.666, 23.0], [3.183, 1.222, 20.26], [1.976, 6.412, 23.977], [5.196, 6.418, 21.537], [2.779, 6.445, 18.138], [2.095, 6.299, 19.993], [7.261, 6.513, 17.978], [5.867, 3.029, 19.218], [1.4, 10.394, 10.962], [8.606, 8.217, 22.062], [9.661, 1.164, 23.755], [7.709, 2.945, 20.433], [0.59, 1.521, 20.396], [6.249, 1.166, 23.008], [8.447, 2.914, 24.102], [3.305, 8.164, 23.939], [7.138, 6.418, 22.382], [10.21, 9.802, 20.223], [4.811, 5.044, 14.78], [1.976, 9.91, 23.981], [4.223, 8.152, 22.054], [7.139, 2.915, 22.383], [1.964, 2.979, 20.101], [8.445, 6.408, 24.098], [0.38, 7.28, 19.889], [0.682, 4.618, 20.235], [6.863, 10.037, 16.605], [3.157, 8.184, 20.187], [9.662, 4.664, 23.742], [7.496, 0.78, 14.119], [9.507, 0.735, 14.388], [3.301, 1.162, 23.928], [0.224, 2.906, 23.039], [5.686, 7.804, 18.523], [7.139, 9.916, 22.386], [8.688, 4.673, 21.991], [2.74, 6.353, 22.067], [8.444, 9.91, 24.108], [0.223, 6.412, 23.042], [0.223, 9.91, 23.05], [6.248, 8.166, 23.009], [0.936, 4.659, 24.815], [4.228, 4.69, 22.099], [4.195, 1.128, 22.081], [6.465, 9.721, 18.551], [9.118, 4.628, 19.845], [0.119, 2.253, 17.194], [5.032, 1.041, 14.846], [9.661, 8.164, 23.751], [9.127, 8.109, 20.098], [3.303, 4.666, 23.927], [4.586, 10.132, 18.166], [6.861, 1.394, 18.567], [2.702, 9.926, 22.102], [0.547, 0.684, 15.93], [7.828, 6.458, 20.394], [3.611, 8.411, 17.941], [5.174, 9.907, 21.511], [0.935, 1.164, 24.824], [9.067, 1.153, 19.87], [9.12, 5.78, 18.246], [9.728, 2.578, 13.118], [9.511, 2.95, 18.763], [1.974, 2.911, 23.975], [0.934, 8.158, 24.822], [7.6, 9.946, 20.314], [1.714, 10.188, 20.239], [3.41, 4.539, 20.15], [9.049, 2.295, 15.74], [2.807, 2.946, 22.14], [4.937, 2.989, 17.441], [6.605, 1.819, 16.133], [7.436, 6.801, 16.011], [10.461, 9.106, 17.016], [6.677, 4.682, 18.654], [8.282, 8.387, 18.283], [1.891, 9.603, 18.39], [3.102, 4.318, 16.463], [5.975, 9.114, 12.797], [5.456, 3.581, 12.732], [2.77, 0.472, 14.913], [9.509, 4.383, 14.665], [5.645, 1.316, 12.625], [2.252, 8.666, 16.064], [4.553, 7.876, 16.021], [6.832, 8.631, 14.923], [0.373, 4.098, 16.212], [9.361, 0.18, 12.11], [9.088, 9.334, 15.017], [3.182, 5.687, 12.651], [7.184, 3.781, 14.814], [9.6, 0.558, 18.014]]}, "structure_after_r2SCAN": {"cell_angstrom": [10.5, 10.5, 30.0], "elements": "O O Si O Si Si Si O O O O Si O O O O O O O Si O Si O Si O Si Si O O Si O Si O O O O O Si O O Si O Si Si O O Si O O O O Si Si O O O Si O Si O O O O O O O O Si O Si Si O O O O O Hf O O Hf Hf Hf O O Hf O O O O O Hf O O Hf Hf Hf Hf O O O O O Hf O Hf O O O Hf O O O O O O O Hf Hf Hf Hf Hf O Hf Hf O O O O O O Hf O O Hf O O O Hf O O Hf O O O O Th O La O O O Th O O La Th La O O Th O O O La O O", "tags": "1010111001001001011010101001001001000011101110100000010011100111011000101121211111112112222112121211112112212112222211111121211111112111122111111111111111111111111111", "positions_angstrom": [[3.499, 1.325, 10.028], [4.858, 1.587, 7.644], [5.015, 6.946, 9.55], [4.294, 5.002, 6.723], [0.378, 3.482, 11.999], [0.358, 10.092, 12.222], [0.107, 7.159, 11.517], [9.667, 4.363, 6.127], [8.791, 8.791, 8.27], [1.928, 3.237, 18.115], [9.619, 6.216, 7.79], [8.195, 3.984, 6.748], [0.993, 4.589, 13.0], [8.882, 0.385, 5.176], [7.023, 5.058, 6.392], [10.039, 3.834, 10.597], [2.601, 3.229, 5.911], [3.325, 8.366, 13.711], [7.889, 2.362, 10.691], [2.325, 1.642, 6.012], [9.496, 6.172, 12.322], [7.65, 1.052, 6.022], [-0.032, 8.557, 12.33], [9.894, 7.629, 8.527], [4.587, 6.197, 10.876], [5.708, 5.776, 6.98], [1.197, 8.036, 6.251], [7.118, 5.758, 13.134], [0.794, 8.129, 7.848], [0.125, 5.529, 6.697], [5.666, 8.408, 10.019], [8.999, 10.402, 8.276], [2.305, 1.253, 7.615], [3.397, 1.037, 12.57], [0.942, 1.291, 5.269], [7.701, 0.554, 7.574], [5.988, 5.991, 8.567], [3.509, 1.893, 8.522], [7.163, 10.366, 10.808], [7.654, 7.659, 11.391], [2.456, 1.192, 11.291], [0.524, 9.231, 5.398], [6.578, 8.853, 11.256], [3.147, 7.974, 15.248], [3.352, 2.918, 15.423], [8.339, 3.732, 8.345], [6.131, 4.788, 14.066], [3.242, 3.494, 8.531], [4.696, 9.592, 7.088], [5.389, 7.23, 6.318], [7.774, 2.646, 5.969], [4.857, 0.524, 6.387], [4.173, 8.086, 6.996], [7.743, 5.026, 10.637], [3.883, 7.493, 8.489], [3.593, 0.827, 5.403], [8.53, 3.76, 9.986], [2.465, 6.496, 15.267], [7.929, 6.138, 11.796], [1.544, 5.079, 7.357], [6.196, 0.616, 5.488], [1.528, 2.506, 11.428], [0.806, 0.283, 13.579], [9.924, 7.37, 10.081], [0.556, 6.672, 5.63], [9.438, 0.527, 9.664], [1.576, 6.693, 11.358], [10.387, 0.167, 5.756], [2.803, 8.039, 6.135], [2.924, 4.26, 7.126], [8.455, 0.841, 10.866], [10.269, 0.291, 7.366], [5.368, 3.3, 21.298], [8.778, 1.57, 22.06], [6.352, 5.072, 23.035], [3.21, 1.578, 20.315], [2.078, 6.819, 24.012], [5.313, 6.802, 21.575], [2.85, 6.826, 18.157], [2.263, 6.674, 20.046], [7.435, 7.073, 18.073], [6.064, 3.587, 19.23], [1.432, 10.432, 11.06], [8.729, 8.654, 22.069], [9.763, 1.57, 23.79], [7.822, 3.335, 20.476], [0.659, 1.92, 20.452], [6.351, 1.572, 23.042], [8.549, 3.32, 24.136], [3.407, 8.57, 23.973], [7.24, 6.824, 22.417], [10.168, 10.237, 20.172], [4.854, 5.52, 14.656], [2.078, 10.316, 24.016], [4.34, 8.547, 22.092], [7.241, 3.321, 22.417], [2.054, 3.352, 20.123], [8.547, 6.814, 24.132], [0.768, 7.962, 20.329], [0.817, 5.075, 20.243], [7.056, 10.553, 16.667], [3.444, 8.524, 20.172], [9.764, 5.07, 23.777], [7.506, 1.193, 14.1], [9.503, 1.058, 14.432], [3.403, 1.568, 23.963], [0.326, 3.312, 23.074], [5.831, 8.264, 18.508], [7.241, 10.322, 22.42], [8.819, 5.075, 21.993], [2.872, 6.742, 22.113], [8.546, 10.316, 24.143], [0.325, 6.818, 23.076], [0.325, 10.316, 23.085], [6.35, 8.572, 23.044], [1.038, 5.065, 24.85], [4.336, 5.081, 22.145], [4.276, 1.528, 22.09], [6.58, 10.232, 18.585], [9.188, 5.069, 19.897], [0.126, 2.666, 17.203], [5.175, 0.598, 14.833], [9.763, 8.57, 23.786], [9.365, 8.386, 20.154], [3.405, 5.072, 23.962], [4.69, 10.549, 18.071], [6.831, 1.943, 18.46], [2.784, 10.279, 22.133], [0.616, 1.122, 15.936], [7.872, 6.901, 20.485], [3.695, 8.831, 18.036], [5.258, 10.308, 21.584], [1.037, 1.57, 24.859], [9.146, 1.592, 19.926], [9.45, 6.626, 18.63], [9.768, 2.858, 13.079], [9.631, 3.449, 18.792], [2.077, 3.317, 24.01], [1.036, 8.564, 24.857], [7.565, 10.619, 20.367], [1.688, 10.526, 20.336], [3.546, 4.905, 20.168], [9.051, 2.668, 15.742], [2.9, 3.357, 22.168], [5.098, 3.751, 17.497], [6.373, 2.187, 16.044], [7.542, 7.308, 16.138], [10.458, 9.564, 17.084], [7.208, 5.111, 18.683], [8.368, 8.922, 18.435], [1.963, 9.994, 18.494], [3.149, 4.692, 16.549], [6.061, 9.221, 12.728], [5.68, 3.474, 13.27], [2.802, 0.746, 14.917], [9.548, 4.636, 14.588], [5.697, 1.353, 12.556], [2.272, 9.037, 16.164], [4.575, 8.213, 16.082], [6.658, 9.11, 15.037], [0.544, 4.384, 16.076], [9.372, 0.411, 12.135], [9.106, 9.729, 15.099], [3.214, 6.133, 12.752], [7.216, 4.293, 15.172], [9.639, 1.032, 18.042]]}, "run_times": ["melt and quench of 2 cells with the learned potential PET-MAD, 64 runs (166 atoms): 2,621 to 6,286 s each on 4 vCPUs (AMD EPYC, Intel Xeon).", "r²SCAN relaxation, 128 runs (166 atoms): 142 to 2,035 s each on 16 vCPUs (AMD EPYC, Intel Xeon).", "HSE06 single point, 4 runs (166 atoms): 445 to 639 s each on 16 vCPUs (AMD EPYC)."]}